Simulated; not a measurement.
{"formula": "CuSi2P3", "space_group": "Cc", "property": "point defect", "of": {"defect": "Cu vacancy"}, "method": {"name": "HSE06 supercell at one k-point, with the atoms held where r²SCAN left them after a search in PBEsol, and corrected for its size", "program": "VASP 6.6.1, with our DFT code for the band gap and the permittivities, and pydefect 0.10.1 for the correction", "known_error": "This sort of defect wasn't checked systematically, but donors' levels deeper than 0.1 eV were 0.3 eV from measured ones on average, and anion vacancies' 0.5 eV."}, "notes": ["A shallow level's depth isn't the hybrid's own, since the model takes its mass and permittivity from the study in r²SCAN."], "caution": "Some of these results are doubtful; see the notes after them.", "structure": {"cell": {"a": 6.383, "b": 11.104, "c": 6.389, "beta": 109.06}, "sites": [["Cu", "4a", 0, 0.0859, 0], ["Si", "4a", 0.0054, 0.249, 0.497], ["Si", "4a", 0.4834, 0.0824, 0.4958], ["P", "4a", 0.1176, 0.0832, 0.3729], ["P", "4a", 0.1245, 0.2526, 0.8769], ["P", "4a", 0.1267, 0.4183, 0.374]], "relaxed_in": "r²SCAN", "starting_structure": "a calculated one from the Alexandria database"}, "values": {"host_band_gap_eV": 0.98, "stable_charges": [0, -1], "transition_levels": [{"charges": "0/-1", "above_valence_band_eV": 0.05, "below_conduction_band_eV": 0.93, "kind": "shallow acceptor"}]}, "ground_state": {"method": "r²SCAN", "program": "our DFT code", "energy_above_hull_meV_per_atom": 0, "magnetic_order": "none"}, "notes_on_the_results": {"notes": ["Charges from +1 to −1 were calculated, in a supercell of 48 atoms whose images lie 9.8 Å apart. There, at one mean-value k-point, away from Γ, VASP relaxed six defect structures with PBEsol, and then, with r²SCAN, the best at each charge that the defect held. A relaxation stops, often at its first step in the second functional, once it is predicted to gain under 4 meV more in the first or 8 meV in the second, and that gain is counted. One that runs out of steps may have up to 50 meV left. The size correction (after Kumagai and Oba) uses a static permittivity of 12.4 to 13.1 by axis, from our DFT code's perturbation theory with r²SCAN. That functional gives this crystal a direct gap of only 0.52 eV, so the permittivity is a rough one, from a coarse k-mesh that avoids the points of high symmetry.", "VASP then ran HSE06 on two of the defect's structures and on the perfect cell, with the atoms held. Those are the states that were stable in r²SCAN or might become so, and the hybrid hasn't tested any other charge. The valence-band top is the perfect cell's highest level, moved by r²SCAN's step from its k-point to the true top, and the gap of 1.0 eV is HSE06's by our DFT code.", "As the Fermi level rises through the gap, the defect's charge goes from 0 to −1. (0/−1) is shallow: no deeper state of its hole was found, and a hydrogen-like model with a calculated band mass of 0.55 free-electron masses binds it by roughly 0.046 eV. No positive state was found to be stable in the gap.", "Counting from the valence-band top, the study from r²SCAN's energies, in the same gap, has (0/−1) shallow, about 0.046 eV from the valence-band top by a hydrogen-like model.", "At a charge of −1, its 4 nearest P (at first 2.26 Å away) move about 0.1 Å inwards.", "In HSE06 some of the charge is in a band at a charge of 0, so that state is left out.", "These further numbers aren't settled. A state at a charge of 0 isn't counted, since some of the charge is in a band. If it is counted, then by HSE06's own states, at 0 and −1, (0/−1) lies 0.27 eV above the valence-band top. The energy of so spread a hole depends on the cell. At its one k-point, the perfect crystal's highest filled level lies 0.05 eV below the valence-band top, and the hole gains up to 0.15 eV by exchange with itself.", "The remaining notes are on the crystal's structure and ground state.", "At its size, the gap in r²SCAN is typically 20 to 40% too narrow, by our tests, and can be under half the real one."]}, "run_times": {"this_property": ["Our DFT code, r²SCAN single point (12 atoms, 36 k-points): 8 s on 4 vCPUs (AMD EPYC).", "Our DFT code, HSE06 single point with band energies (12 atoms, 80 k-points, bands at 4 k-points): 1.9 min on 16 vCPUs (AMD EPYC).", "Our DFT code, r²SCAN single point with band energies (12 atoms, 100 k-points, bands at 4 k-points): 13 s on 4 vCPUs (AMD EPYC).", "Our DFT code, r²SCAN DFPT permittivity and Born charges with their ground state (12 atoms, 36 k-points): 66 s on 16 vCPUs (AMD EPYC).", "Our DFT code, r²SCAN DFPT Γ-point phonons with their ground state (12 atoms, 36 k-points): 7.7 min on 16 vCPUs (AMD EPYC).", "pydefect, finite-size charge corrections, 6 runs: 2 s each on 4 vCPUs, summing to 12 s.", "Its runs, timed or not, include those on the perfect crystal, and the semilocal search for the defect's structures."]}}